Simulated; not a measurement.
{"formula": "CaMnO3", "space_group": "R-3", "property": "phonon spectrum", "method": {"name": "harmonic phonons by finite displacements in r²SCAN+U", "program": "The DFT code for the forces and phonopy 4.13 for the interpolation, with our own scripts for the force constants and sums", "known_error": "In our tests of r²SCAN on magnetic insulators, mostly with a U, the highest optical frequency at Γ, without any longitudinal shift, was typically 1% from the measured one and at worst 35% (17 crystals), and the entropy, which lacks the spins' part, up to 22% too low (4)."}, "notes": ["The force constants are from frozen waves at 4 distinct wavevectors, on a superlattice that is at least 10 Å across.", "The LO–TO splitting is from Born charges and ε∞ found by perturbation theory with PBEsol+U, on the crystal as relaxed in PBEsol+U, with a U of 3.9 eV on Mn, so the longitudinal modes and the highest frequency are less sure than the rest.", "The optical frequencies at Γ are without the shift of the longitudinal modes.", "The sums over the modes are given whether or not the crystal survives to each temperature, and leave out anharmonicity, thermal expansion and the spins' part.", "An instability between the calculated wavevectors could be missed, as could a weak one to a uniform strain.", "The Debye temperature is that of a Debye spectrum with the same mean frequency, and can lie far from the usual one, which rests on the sound waves.", "The dispersion's lines are in the reciprocal axes of the conventional cell, and run from Γ up to the wave that doubles the primitive cell. A point with * is interpolated, which is least sure for the lowest branches, and can make a real mode imaginary. At ζ = 0 the longitudinal modes have their shift for that direction.", "Wavevectors q are in the reciprocal axes of the conventional cell.", "The remaining notes are on the crystal's structure and ground state.", "In our tests on oxides, the gap in r²SCAN with a U missed measured ones by 0.5 eV on average, and was about as often too wide as too narrow.", "r²SCAN+U can choose the wrong magnetic order, or give one to a crystal that really has none."], "caution": "The crystal's structure or ground state is in some doubt; see the notes after the results.", "structure": {"cell": {"a": 5.159, "c": 15.006}, "sites": [["Ca", "6c", 0, 0, 0.1341], ["Mn", "6c", 0, 0, 0.3381], ["O", "18f", 0.0115, 0.3972, 0.9286]], "relaxed_in": "r²SCAN+U (U = 1.7 eV on Mn)", "starting_structure": "a calculated one from the Open Quantum Materials Database"}, "values": {"has_imaginary_modes": false, "highest_frequency_cm-1": 682, "optical_frequencies_at_gamma_cm-1": [206, 211, 232, 232, 240, 240, 288, 288, 288, 349, 358, 358, 370, 399, 399, 457, 457, 480, 480, 499, 546, 546, 569, 599, 599, 604, 669], "highest_longitudinal_frequency_at_gamma_cm-1": 673, "frequencies_at_zone_boundary_cm-1": {"q = (1/2, 0, 1/2)": [34, 122, 151, 159, 193, 199, 223, 232, 240, 278, 305, 311, 313, 356, 367, 379, 387, 400, 453, 469, 492, 505, 545, 547, 552, 579, 625, 630, 656, 657], "q = (0, 1/2, 1)": [96, 126, 134, 157, 162, 207, 226, 237, 249, 282, 282, 299, 321, 340, 379, 380, 388, 409, 463, 471, 491, 494, 546, 550, 572, 575, 606, 632, 633, 654], "q = (0, 0, 3/2)": [114, 114, 115, 165, 165, 200, 264, 279, 279, 282, 282, 302, 350, 350, 350, 352, 400, 400, 454, 454, 485, 485, 502, 542, 542, 602, 606, 606, 681, 682]}, "dispersion_cm-1": {"(ζ, 0, 0)": {"ζ = 0": [0, 0, 0, 206, 211, 232, 240, 240, 248, 288, 288, 288, 349, 358, 362, 370, 399, 399, 457, 480, 480, 499, 536, 546, 569, 599, 599, 604, 655, 669], "ζ = 3/4*": [72, 111, 133, 160, 195, 203, 235, 242, 261, 278, 291, 302, 343, 354, 362, 368, 387, 404, 448, 476, 488, 502, 523, 542, 553, 595, 604, 623, 661, 664], "ζ = 3/2": [96, 126, 134, 157, 162, 207, 226, 237, 249, 282, 282, 299, 321, 340, 379, 380, 388, 409, 463, 471, 491, 494, 546, 550, 572, 575, 606, 632, 633, 654]}, "(ζ, ζ, 0)": {"ζ = 0": [0, 0, 0, 206, 211, 232, 240, 240, 248, 288, 288, 288, 349, 358, 362, 370, 399, 399, 457, 480, 480, 499, 536, 546, 569, 599, 599, 604, 655, 669], "ζ = 1/3*": [91, 124, 128, 177, 194, 204, 208, 218, 228, 265, 307, 320, 333, 348, 351, 391, 398, 412, 459, 463, 483, 490, 537, 547, 574, 579, 615, 638, 645, 649], "ζ = 1/2": [96, 126, 134, 157, 162, 207, 226, 237, 249, 282, 282, 299, 321, 340, 379, 380, 388, 409, 463, 471, 491, 494, 546, 550, 572, 575, 606, 632, 633, 654]}, "(0, 0, ζ)": {"ζ = 0": [0, 0, 0, 206, 232, 232, 240, 240, 267, 288, 288, 288, 349, 358, 358, 395, 399, 399, 457, 457, 480, 480, 499, 546, 546, 599, 599, 602, 669, 673], "ζ = 3/4*": [71, 71, 112, 171, 196, 196, 266, 266, 283, 286, 286, 288, 350, 353, 353, 375, 400, 400, 455, 455, 483, 483, 500, 544, 544, 602, 602, 602, 676, 677], "ζ = 3/2": [114, 114, 115, 165, 165, 200, 264, 279, 279, 282, 282, 302, 350, 350, 350, 352, 400, 400, 454, 454, 485, 485, 502, 542, 542, 602, 606, 606, 681, 682]}}, "density_of_states": {"bin_width_cm-1": 40, "percent_of_modes": [0, 2, 4, 5, 6, 9, 7, 7, 7, 9, 3, 7, 7, 8, 6, 6, 6, 0]}, "mean_frequency_cm-1": 379, "mean_frequency_by_element_cm-1": {"Ca": 234, "Mn": 332, "O": 443}, "debye_temperature_of_the_mean_frequency_K": 727, "widest_gap_cm-1": 34, "branch_groups": [{"branches": 18, "range_cm-1": [0, 413], "kinetic_energy_percent": {"O": 41, "Ca": 32, "Mn": 26}}, {"branches": 12, "range_cm-1": [447, 682], "kinetic_energy_percent": {"O": 88, "Mn": 10}}], "zero_point_energy_meV_per_atom": 70.5, "vibrational_free_energy_meV_per_atom": {"50 K": 70, "100 K": 69, "200 K": 63, "298 K": 49, "600 K": -29, "1000 K": -187}, "vibrational_entropy_J_per_K_mol_atoms": {"50 K": 0.7, "100 K": 3.2, "200 K": 10.2, "298 K": 16.8, "600 K": 31.6, "1000 K": 43.7}, "isochoric_heat_capacity_J_per_K_mol_atoms": {"50 K": 1.8, "100 K": 6.2, "200 K": 14.2, "298 K": 18.6, "600 K": 23.0, "1000 K": 24.2}, "isochoric_specific_heat_at_298_K_J_per_g_K": 0.651, "mean_on_site_force_constant_N_per_m": {"Ca": 155, "Mn": 428, "O": 209}, "rms_displacement_along_one_axis_at_298_K_Å": {"Ca": 0.084, "Mn": 0.061, "O": 0.083}, "rms_displacement_along_one_axis_at_0_K_Å": {"Ca": 0.047, "Mn": 0.035, "O": 0.055}, "rms_displacement_by_axis_at_298_K_Å": {"Ca": {"c": 0.082, "perpendicular to c": 0.085}, "Mn": {"c": 0.062, "perpendicular to c": 0.06}, "O": {"c": 0.082, "perpendicular to c": 0.084}}}, "measured": ["Measured on CaMnO3 (orthorhombic distorted perovskite, Pnma): Debye temperature 490 K (ceramic, calorimetric, from T^3 term, 3-10 K, thermal-relaxation calorimetry).", "Measured on CaMnO3 (Pnma): Debye temperature 490 K (calorimetric, from low-temperature T^3 term, 3 to 10 K)."], "ground_state": {"method": "r²SCAN+U", "program": "dft", "energy_above_hull_meV_per_atom": 52, "magnetic_order": "antiferromagnetic"}, "notes_on_the_results": {"notes": ["The zone's boundary is listed only where a wave doubles the cell. The softest mode there has 43% of its kinetic energy on O, 36% on Ca and 21% on Mn, and moves the atoms mostly perpendicular to c. O moves furthest.", "The forces are those of its calculated antiferromagnetic order at 0 K.", "The remaining notes are on the crystal's structure and ground state.", "Another structure of this formula, one from the Materials Project in space group Pnma, lies 40 meV per atom below the crystal."]}, "run_times": {"this_property": ["r²SCAN+U single point (10 atoms, 200 k-points, spin-polarised): 58 s on 4 vCPUs (Intel Xeon).", "r²SCAN+U single point, 47 runs (spin-polarised): from 9 s (10 atoms, 200 k-points) to 59 s (20 atoms, 100 k-points) on 16 vCPUs, summing to 27 min.", "PBEsol+U single point, 2 runs (10 atoms, spin-polarised): 10 s (98 k-points) and 34 s (7×7×7 k-mesh) on 4 vCPUs (Intel Xeon).", "PBEsol+U relaxation (10 atoms, 98 k-points, spin-polarised, 6 steps): 18 s on 4 vCPUs (Intel Xeon).", "PBEsol+U single point with band energies (10 atoms, 7×7×7 k-mesh, bands at 92 k-points, spin-polarised): 15 s on 16 vCPUs (Intel Xeon).", "PBEsol+U single point with band energies, 2 runs (10 atoms, 7×7×7 k-mesh, spin-polarised): 39 s (bands at 30 k-points) and 54 s (bands at 52 k-points) on 4 vCPUs (Intel Xeon).", "PBEsol+U DFPT permittivity and Born charges with their ground state (10 atoms, 162 k-points, further k-points of its own for the field's response, spin-polarised): 28 s on 16 vCPUs (Intel Xeon).", "phonopy, phonon spectrum and thermal properties from given force constants (10 atoms): 5 s on 4 vCPUs (AMD EPYC).", "phonopy, phonon density of states from given force constants (10 atoms): 4 s on 4 vCPUs (AMD EPYC).", "phonopy, phonon dispersion from given force constants (10 atoms): 2 s on 4 vCPUs (AMD EPYC).", "Together these used 7.6 vCPU-hours."]}}